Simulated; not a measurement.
{"formula": "Sr4RhPd", "space_group": "C2/c", "property": "orbital make-up of the electronic states", "method": {"name": "r²SCAN, with Löwdin's projections of the states", "program": "our DFT code", "known_error": "In our tests on 61 crystals, our DFT code and VASP agreed within 0.05 eV on a centre and 1 point on a share nine times in ten, but another choice of orbitals often changes a share by 10 to 60% of itself, and typically moves a centre by 0.1 eV, or by 0.3 for an early metal's d and 0.7 for a metal's p."}, "notes": ["Our DFT code projects the states on free atoms' orbitals, made orthogonal by Löwdin's method, and our own script averages over energy, so counts and shares are approximate.", "A shell's centre is the mean energy of the middle 80% of its filled states, over all its element's atoms, and its marks are the means around their 10% and 90% points. Its count includes its share of the bonds, so a formally empty shell has one too.", "Energies are from the Fermi level, and states are counted down to −12 eV. A shell may have gaps between its marks, so its centre is a mean and needn't be a level. Weight in a distant band can pull a mark far out, and the centre too.", "Densities of states are of both spins, and are converged to about 5%, except beside narrow peaks and in dips. Those at the Fermi level are averaged over about 0.1 eV, so beside a steep edge they take in its tail.", "The rest of the states lies in shells that aren't named, such as most elements' outer s, or in no orbital, as between the atoms. Most metals' empty p shells aren't projected on, so their neighbours' counts and shares take in part of that weight.", "The empty d shell of Sr is projected on for the shares, and not for the counts.", "The d shell of Sr is wide enough to take in part of the neighbours' states, so its weight at the Fermi level can be too high."], "values": {"filled_shells": {"Rh 4d": {"electrons_per_atom": 9.0, "centre_eV": -1.61, "lower_mark_eV": -2.1, "upper_mark_eV": -1.1}, "Pd 4d": {"electrons_per_atom": 9.7, "centre_eV": -2.63, "lower_mark_eV": -2.8, "upper_mark_eV": -2.4}}, "states_at_the_fermi_level_per_eV_per_atom": 0.43, "mean_states_per_eV_per_atom_in_ranges_from_the_fermi_level": {"−1.5 to 0 eV": 0.67, "−0.3 to 0 eV": 0.48, "0 to 0.3 eV": 0.4, "0 to 1.5 eV": 0.78}, "shares_at_the_fermi_level_percent": {"Sr 4d": 62, "Rh 4d": 9, "Pd 4d": 2, "the rest": 27}, "states_at_the_fermi_level_per_eV_per_atom_of_its_element": {"Sr 4d": 0.4, "Rh 4d": 0.23, "Pd 4d": 0.059}}, "structure": {"cell": {"a": 9.779, "b": 14.354, "c": 6.901, "beta": 124.72}, "sites": [["Sr", "8f", 0.127, 0.1752, 0.097], ["Sr", "8f", 0.2042, 0.4417, 0.2633], ["Rh", "4e", 0, 0.0017, 0.25], ["Pd", "4e", 0, 0.6366, 0.25]], "relaxed_in": "r²SCAN", "starting_structure": "a calculated one from the Open Quantum Materials Database"}, "ground_state": {"method": "r²SCAN", "program": "our DFT code", "energy_above_hull_meV_per_atom": 13, "magnetic_order": "none"}, "notes_on_the_results": {"notes": ["Within 1.5 eV of the Fermi level the density of states, per eV and atom and averaged over about 0.1 eV, is highest (1.91) at the lower end of that range. Within 1.5 eV of the Fermi level it is lowest (0.38) at +0.15 eV."]}, "run_times": {"this_property": ["Our DFT code, r²SCAN single point with density of states, 2 runs (12 atoms, 6×6×6 k-mesh, 11×11×11 k-mesh for the density of states): 92 s to 1.8 min each on 16 vCPUs (AMD EPYC).", "Of these, the runs added for the analysis of the shells (methods run: r²SCAN) used 25 vCPU-minutes.", "Of these, the runs added for the analysis of the Fermi level (methods run: r²SCAN) used 29 vCPU-minutes.", "A calculation may also rest on runs that weren't added for it."]}}